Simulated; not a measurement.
{"formula": "CH6Cl6N3Sb", "space_group": "P2_1/c", "property": "Bader charges", "method": {"name": "r²SCAN+rVV10, with Bader's analysis of the density", "program": "our DFT code", "known_error": "In our tests on over 100 crystals, our DFT code's and VASP's mean charges of an element differed by 0.01 e in the median, and by about 0.3 e at most, in perchlorates, where our DFT code's match a calculation with all the electrons."}, "notes": ["A Bader charge is not an oxidation state: in a salt it's usually smaller, and in an alloy it also counts how the atoms share the space.", "Our own script averages the atoms' charges, and gives any maximum of the density on a bond between two like atoms of a non-metal or metalloid to those atoms.", "The values leave out spin–orbit coupling.", "The remaining notes are on the crystal's structure and ground state.", "In a crystal of molecules, the gap in r²SCAN+rVV10 was typically 35 to 45% narrower than by G₀W₀ in our tests."], "caution": "The crystal's structure or ground state is in some doubt; see the notes after the results.", "values": {"mean_charges_e": {"Sb": 2.36, "C": 1.88, "N": -1.29, "H": 0.47, "Cl": -0.54}, "mean_basin_volumes_Å3": {"Sb": 12.2, "C": 4.0, "N": 16.4, "H": 3.1, "Cl": 31.2}}, "structure": {"cell": {"a": 12.601, "b": 7.991, "c": 11.46, "beta": 105.17}, "sites": [["Sb", "2a", 0, 0, 0], ["Sb", "2d", 0.5, 0, 0.5], ["C", "4e", 0.2387, 0.0227, 0.7267], ["N", "4e", 0.1358, 0.5158, 0.1676], ["N", "4e", 0.2794, 0.1712, 0.7098], ["N", "4e", 0.3004, 0.5868, 0.3018], ["H", "4e", 0.0822, 0.0761, 0.6319], ["H", "4e", 0.1046, 0.628, 0.1815], ["H", "4e", 0.2403, 0.2561, 0.1398], ["H", "4e", 0.2684, 0.6935, 0.3248], ["H", "4e", 0.3556, 0.2051, 0.7568], ["H", "4e", 0.3824, 0.571, 0.3316], ["Cl", "4e", 0.0688, 0.7233, 0.4012], ["Cl", "4e", 0.1121, 0.1993, 0.9309], ["Cl", "4e", 0.1449, 0.5443, 0.6788], ["Cl", "4e", 0.3158, 0.5822, 0.9871], ["Cl", "4e", 0.4578, -0.0018, 0.2831], ["Cl", "4e", 0.4472, 0.2108, 0.9979]], "relaxed_in": "r²SCAN+rVV10", "starting_structure": "a calculated one from the Materials Project"}, "ground_state": {"method": "r²SCAN+rVV10", "program": "our DFT code", "energy_above_hull_meV_per_atom": 37, "magnetic_order": "none"}, "notes_on_the_results": {"notes": ["The basins leave out 2% of the cell, where the density is under 0.001 electrons per bohr³.", "The remaining notes are on the crystal's structure and ground state.", "The crystal's relaxation moved far from the starting structure."]}, "run_times": {"this_property": ["Our DFT code, r²SCAN+rVV10 single point with Bader charges (68 atoms, 36 k-points): 59 s on 16 vCPUs (Intel Xeon)."]}}